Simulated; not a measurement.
{"material": "amorphous Si₂N₂O", "defect": "B in place of Si", "method": "These results are calculated by density functional theory, in the hybrid HSE06 unless a key names another functional. The film is modelled by 6 periodic cells, with no surface, which were chosen from 32 for a low energy, a wide gap and few dangling bonds. First the learned potential PET-MAD-S 1.6 quenched 1 from the melt at about 60 K/ps, with springs to keep hot anions from pairing; learned NEP potentials quenched 5 from the melt at about 4 K/ps and a chosen density, with springs against gas molecules, and the learned PET-MAD-S 1.6 annealed those. r²SCAN then aged each by keeping whichever of over 100 local disturbances lowered it, and r²SCAN+rVV10 relaxed it to zero stress. Plain r²SCAN then relaxed its atoms once more. Each site is a random Si atom of a cell. The film only relaxes about the defect, and isn't melted or annealed with it, so an impurity that was there during growth may be bonded otherwise. Our plane-wave PAW DFT code relaxed each charge at fixed volume and spin, first in r²SCAN (500 eV) from distorted starts and from the neighbouring charges' structures, and then in HSE06 (450 eV) from the best of those, at the k-point (¼, ¼, ¼), with Γ too for the band edges. Spin–orbit coupling and zero-point motion are left out. Charged cells have Kumagai and Oba's correction, and vertical levels that of Gake et al., both in our own code, with the film's dielectric constants from perturbation theory in r²SCAN, at Γ in one to three of its cells.", "known_error": "In our tests, mostly on vacancies, H and main-group guests in oxides and nitrides, a site's thermodynamic level in HSE06 moved by 0.05 eV in VASP at the same structures (root mean square), by 0.2 in a cell four times as large, and by 0.2 with 60% more starts, which moved a mean of six sites by 0.1. Most hardly moved, and a few by 1 eV or more. Those starts moved HSE06's vertical levels by 0.4 eV, and formation energies in both HSE06 and r²SCAN by 0.2, apart from two sites in Si₃N₄. Where we compared them, HSE06's gaps of such cells lay from about 1.5 eV under measured ones (SiO₂ and AlN) to about 1 over (Nb₂O₅), so whether a level near an edge is in a real film's gap isn't settled.", "check_against_measurements": "We found no measured level of an identified defect in an amorphous nitride. In HSE06, eleven vertical levels in amorphous oxides were 0.9 eV from measured absorption, photoemission and detrapping energies (root mean square), which misses our bar of 0.6, though an absorption also has the attraction that these leave out. The error in a change was 1.2 eV, against 2.1 for predicting none. HSE06's thermodynamic levels in two silicate glasses failed against redox potentials in melts: under 80% of pairs were in order, and changes were worse than predicting none. A melt compensates each charge and these cells don't, and the errors follow the defect's charge, by about 1 eV for each unit.", "definitions": "A level is the Fermi level at which two relaxed charges are equal in energy, whatever barrier lies between them. A vertical level keeps the atoms of its first charge, and has no attraction between electron and hole. Each method's edges are its own highest filled and lowest empty levels of the same cell with nothing added. They can be tail states, and they and the film's own traps can lie on the miscoordinated atoms that a fast quench leaves. U is the level at which a charge gains an electron less that at which it loses one. It is given only at sites where every carrier is on or beside the defect, and the spin on the B changes in both steps with no bond between anions made or broken, so its mean needn't be the difference of the mean levels. A carrier counts as spread if under about half of it lies in a sphere of 15 atoms' volume. So small a cell can't hold a shallow, hydrogen-like state. A state with no unpaired electron is spin-restricted. Each method has its own state of each charge, which is the lowest that it found, except that one with a spread carrier has to be 0.7 eV lower to count, and one with a carrier trapped elsewhere 0.5 eV. Charges that weren't tried can be lower, as the film itself can trap further carriers. A bond is any contact within 0.45 Å of the covalent radii's sum that no third atom bridges at over 80°. Formation energies have the Fermi level at the method's own valence edge, and exchange atoms with α-rhombohedral B and Si. They leave out what the glass itself gained, where undoing the defect shows a gain. If the B held all the change, its formal valence would be the charge plus 4. An atom's spin or share is that in its Voronoi cell.", "charges_tried": ["0", "−1"], "site": "1 of 6", "place_angstrom": [10.61, 1.26, 3.86], "bonds_of_the_Si_that_was_there_in_r2scan": "O at 1.67, N at 1.76, N at 1.76, N at 1.76 Å", "the_host_cells_atoms_by_number_of_bonds_in_r2scan": {"N": {"3": 44}, "O": {"2": 22}, "Si": {"4": 44}}, "structure_before_relaxing_made_from_the_r2scan_host": {"lattice_angstrom": [[11.022, -0.137, 0.061], [-0.137, 10.921, 0.035], [0.061, 0.035, 10.791]], "positions_angstrom": {"N1": [3.45, 0.89, 3.95], "N2": [7.99, 3.3, 9.17], "N3": [1.53, 9.65, 4.34], "N4": [6.12, 5.06, 7.89], "N5": [3.49, 0.44, 9.02], "N6": [10.26, 2.83, 3.14], "N7": [5.55, 7.4, 6.23], "N8": [6.37, 1.04, 4.39], "N9": [5.03, 4.61, 10.49], "N10": [3.64, 9.05, 10.58], "N11": [4.93, 0.68, 6.58], "N12": [4.88, 2.7, 8.5], "N13": [4.54, 2.79, 2.05], "N14": [6.62, 2.12, 0.44], "N15": [1.38, 8.79, 1.58], "N16": [0.16, 9.2, 6.72], "N17": [6.08, 4.74, 2.17], "N18": [4.64, 6.94, 9.14], "N19": [0.5, 1.02, 10.42], "N20": [4.67, 9.4, 4.94], "N21": [1.73, 7.89, 9.53], "N22": [10.86, 1.03, 7.78], "N23": [0.22, 6.28, 5.93], "N24": [6.95, 2.76, 6.6], "N25": [2.53, 2.38, 7.16], "N26": [7.3, 9.43, 4.46], "N27": [10.36, 9.59, 9.31], "N28": [8.84, 5.11, 7.34], "N29": [10.56, 7.89, 3.03], "N30": [3.05, 0.75, 0.91], "N31": [2.53, 7.8, 6.18], "N32": [8.3, 6.75, 2.13], "N33": [10.37, 7.36, 0.24], "N34": [9.1, 0.98, 10.05], "N35": [9.21, 7.87, 5.26], "N36": [0.75, 1.43, 5.12], "N37": [8.6, 5.72, 10.04], "N38": [2.05, 6.96, 3.7], "N39": [0.64, 3.85, 7.04], "N40": [9.26, 0.19, 4.24], "N41": [9.79, 4.44, 0.94], "N42": [3.1, 6.57, 0.95], "N43": [4.09, 9.12, 7.78], "N44": [10.11, 7.2, 8.21], "O45": [8.88, 10.09, 6.84], "O46": [9.87, 9.85, 1.2], "O47": [10.54, 3.34, 9.5], "O48": [2.37, 10.61, 6.56], "O49": [6.84, 0.93, 8.58], "O50": [6.06, 7.17, 3.55], "O51": [3.49, 4.93, 3.18], "O52": [5.25, 3.57, 4.64], "O53": [3.29, 4.76, 8.22], "O54": [2.64, 5.07, 5.75], "O55": [0.96, 5.16, 2.22], "O56": [7.74, 3.3, 3.99], "O57": [2.48, 2.73, 9.91], "O58": [1.22, 2.88, 1.32], "O59": [0.76, 0.7, 2.84], "O60": [7.61, 0.08, 2.02], "O61": [5.17, 0.2, 2.26], "O62": [9.73, 3.52, 5.61], "O63": [5.55, 10.76, 10.72], "O64": [5.86, 6.99, 0.84], "O65": [9.43, 5.41, 3.97], "O66": [7.38, 7.38, 8.23], "Si67": [5.92, 6.76, 7.84], "Si68": [9.25, 3.81, 4.11], "Si69": [10.39, 4.69, 6.56], "Si70": [5.65, 3.52, 0.91], "Si71": [5.9, 1.73, 7.52], "Si72": [6.59, 2.67, 4.93], "Si73": [6.59, 6.4, 2.18], "Si74": [6.31, 0.56, 1.16], "Si75": [4.82, 4.06, 3.15], "Si76": [1.79, 0.45, 4.12], "Si77": [10.37, 7.54, 6.53], "Si78": [-0.01, 8.1, 9.4], "Si79": [3.89, 10.71, 10.58], "Si80": [7.62, 0.06, 3.66], "Si81": [3.29, 2.1, 8.67], "Si82": [8.79, 9.6, 5.28], "Si83": [3.92, 1.23, 2.32], "Si84": [9.26, 6.14, 0.75], "Si85": [4.81, 4.37, 8.78], "Si86": [4.87, 0.24, 4.88], "Si87": [9.22, 4.12, 10.12], "Si88": [6.03, 8.3, 4.73], "Si89": [10.08, 10.69, 10.61], "Si90": [1.87, 6.44, 5.35], "Si91": [4.15, 8.36, 6.25], "Si92": [1.65, 9.28, 5.99], "Si93": [9.28, 7.0, 3.66], "Si94": [0.86, 2.12, 6.69], "Si95": [7.5, 4.04, 7.65], "Si96": [2.34, 4.12, 7.06], "Si97": [3.67, 10.72, 7.55], "Si98": [4.69, 6.29, 10.82], "Si99": [10.53, 1.73, 9.34], "Si100": [10.69, 8.48, 1.47], "Si101": [2.33, 8.04, 0.41], "Si102": [8.66, 6.42, 8.5], "Si103": [7.6, 1.76, 9.76], "Si104": [0.05, 3.86, 1.82], "Si105": [10.28, 10.24, 7.7], "Si106": [1.23, 8.39, 3.25], "Si107": [1.76, 1.75, 0.3], "Si108": [2.42, 5.86, 2.42], "Si109": [3.47, 8.23, 9.07], "B110": [10.61, 1.26, 3.86]}}, "gap_in_hse06_ev": 5.14, "gap_in_r2scan_ev": 4.16, "levels": [{"charges": "0/−1", "above_valence_edge_in_hse06_ev": 1.81, "below_conduction_edge_in_hse06_ev": 3.32, "above_valence_edge_in_r2scan_ev": 1.15, "notes_on_hse06": ["Here a carrier lies mainly on the film's atoms beyond the defect's first neighbours at charge 0, in a trap that the film has anyway or that the defect made."]}], "states_in_hse06": [{"charge": "0", "unpaired_electrons": 1, "carriers": "some trapped elsewhere in the film", "lowest_of_the_charges_tried_at_fermi_levels": "below 1.81 eV", "formation_energy_in_r2scan_ev": 2.77, "bonds_of_the_added_B": "O at 1.40, N at 1.45, N at 1.47 Å", "atoms_with_most_spin": [{"atom": "N40", "spin": 0.85, "from_the_added_atom_angstrom": 3.0, "bonds": "Si at 1.76, Si at 1.78 Å"}], "unpaired_electrons_tried_in_either_method": [1], "starts": {"HSE06": 3, "r²SCAN": 9}, "largest_force_ev_per_angstrom": 0.038, "relaxed_positions_of_atoms_that_moved_over_0.15_angstrom": {"N6": [10.61, 3.01, 3.22], "N26": [7.19, 9.27, 4.47], "N36": [0.83, 1.66, 5.03], "N40": [9.23, -0.12, 4.29], "O55": [1.03, 5.3, 2.1], "O56": [7.92, 3.11, 3.95], "O58": [1.25, 3.03, 1.15], "O59": [1.02, 1.13, 2.84], "Si68": [9.39, 3.75, 4.13], "Si80": [7.57, -0.09, 3.69], "Si82": [8.65, 9.43, 5.36], "Si88": [5.91, 8.19, 4.71], "Si104": [0.13, 3.99, 1.75], "B110": [11.38, 1.9, 3.75]}}, {"charge": "−1", "unpaired_electrons": 0, "lowest_of_the_charges_tried_at_fermi_levels": "above 1.81 eV", "formation_energy_in_r2scan_ev": 3.92, "correction_included_in_hse06_ev": 0.36, "bonds_of_the_added_B": "O at 1.41, N at 1.46, N at 1.47 Å", "other_minima": [{"uncorrected_energy_over_this_in_hse06_ev": 0.23, "unpaired_electrons": 0}], "unpaired_electrons_tried_in_either_method": [0], "starts": {"HSE06": 2, "r²SCAN": 6}, "largest_force_ev_per_angstrom": 0.014, "relaxed_positions_of_atoms_that_moved_over_0.15_angstrom": {"N6": [10.59, 3.0, 3.23], "N26": [7.2, 9.27, 4.49], "N36": [0.84, 1.67, 5.03], "N40": [9.23, -0.04, 4.35], "O45": [8.8, 9.93, 6.95], "O50": [5.95, 7.06, 3.54], "O55": [1.03, 5.29, 2.1], "O56": [7.9, 3.16, 3.95], "O58": [1.25, 3.02, 1.16], "O59": [0.98, 1.11, 2.85], "Si80": [7.69, -0.08, 3.7], "Si104": [0.13, 3.98, 1.77], "B110": [11.33, 1.86, 3.77]}}]}